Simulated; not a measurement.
{"formula": "K3B6O10Br", "space_group": "R3m", "property": "point defect", "of": {"defect": "interstitial H"}, "method": {"name": "r²SCAN supercell at one k-point, searched from several starting structures in PBEsol, corrected for its size, and set against HSE06's band edges", "program": "VASP 6.6.1, with our DFT code for the band edges and the permittivity, and pydefect 0.10.1 for the correction", "known_error": "Hydrogen's levels were 0.07 eV from measured ones on average in eight semiconductors, though in wide gaps it came out deep where a shallow state is also seen; formation energies were 0.5 eV off for Schottky and Frenkel pairs, nearly all in halides, and a like calculation of neutral oxygen vacancies was 0.8 eV off."}, "notes": ["Charges from +1 to −1 were calculated, in a supercell of 80 atoms whose images lie 10.1 Å apart. There, at one mean-value k-point, away from Γ, VASP relaxed twelve defect structures with PBEsol, and then, with r²SCAN, the best at each charge that the defect held. A relaxation stops, often at its first step in the second functional, once it is predicted to gain under 4 meV more in the first or 8 meV in the second, and that gain is counted. One that runs out of steps may have up to 50 meV left. The size correction (after Kumagai and Oba) uses a static permittivity of 4.9 to 5.1 by axis.", "Only its likeliest places were calculated, so a lower one may have been missed. Only the nearest neighbours are listed, so longer bonds may be left out. HSE06 often makes so wide a gap too narrow, by a few tenths of an eV or, in the widest, by over 2 eV, so levels may lie further from one edge or both than is given, and one just inside the true gap may be missed. The edges' error also passes into the formation energies of charged states, and of those with a shallow or localised carrier.", "The remaining notes are on the crystal's structure and ground state.", "The gap in r²SCAN is typically 20 to 30% too narrow, by our tests."], "caution": "Some of these results are doubtful; see the notes after them.", "values": {"host_band_gap_eV": 6.65, "stable_charges": [1, -1], "further_charges_may_be_stable": true, "transition_levels": [{"charges": "+1/-1", "above_valence_band_eV": 3.3, "below_conduction_band_eV": 3.35}], "formation_energy_with_fermi_level_at_valence_band_top_eV": {"+1": -1.1, "-1": 5.5}, "formation_energy_with_fermi_level_in_mid_gap_eV": 2.17, "growth_for_these_energies": {"favours_the_defect": "most", "chemical_potentials_from_elements_at_0_K_eV": {"H": -0.71}, "in_equilibrium_with": ["H₂ gas at 1000 K and 1 bar"]}}, "structure": {"cell": {"a": 10.114, "c": 8.859}, "sites": [["K", "9b", 0.1527, 0.8473, 0], ["B", "9b", 0.1501, 0.8499, 0.5538], ["B", "9b", 0.2461, 0.7539, 0.3359], ["O", "3a", 0, 0, 0.6624], ["O", "9b", 0.2222, 0.7778, 0.4928], ["O", "18c", 0.1002, 0.4328, 0.2572], ["Br", "3a", 0, 0, 0.2205]], "relaxed_in": "r²SCAN", "starting_structure": "a measured one from the Crystallography Open Database"}, "ground_state": {"method": "r²SCAN", "program": "our DFT code", "energy_above_hull_meV_per_atom": 0, "magnetic_order": "none"}, "notes_on_the_results": {"notes": ["Aligned by the mean electrostatic potential, HSE06's valence-band top lies 0.49 eV below r²SCAN's, and its conduction-band bottom 0.23 eV above r²SCAN's, whose gap is 5.93 eV with the supercell's settings. Unless it is said below, a deep level stays put while those edges move, so its depth changes by that edge's shift.", "The level (+1/−1) takes more than one electron at once, but there the charge 0 lies 0.04 eV higher with its hole self-trapped (and its self-interaction taken out), so near that a negative U isn't shown.", "At a charge of +1, it has 1 O at 1.02 Å. At a charge of −1, it has 1 B at 1.26 Å.", "The following capture's numbers are only for information, and aren't settled, since one of its two states is never stable. At a charge of 0 the defect can capture an electron from the conduction-band bottom, which frees 3.39 eV. The atoms then move, by 2.6 amu^½ Å in mass-weighted distance, and give 1.84 eV to phonons, so the emission peaks at 1.55 eV. Of that relaxation, 0.38 eV is the correction for the cell's size, mostly for the ions' polarisation beyond it. The motion and its forces are only those within the cell. By the forces that set off that motion, the phonons' mean energy is 86 meV, and so the Huang–Rhys factor is 21. That makes the band 0.93 eV wide at half its height in the cold, and 0.97 eV at 300 K. The two states' parabolas cross 0.33 eV up, which is the classical barrier to capture without light. Any error in HSE06's gap passes into these energies. This capture is at the level (0/−1), 3.26 eV above the valence-band top and 3.39 eV below the conduction-band bottom. That isn't among the levels above, since the state at a charge of 0 misses being stable by 0.04 eV where it comes nearest. In that state the hole traps itself. 42% of its orbital is on one H, with 27% in all on two O nearby. The H's bond to B, of 1.26 Å, lengthens by 0.30 Å, and its 3 bonds to K, of 2.47 to 2.61 Å, lengthen by 0.09 Å.", "With the Fermi level at the valence-band top, the formation energy is 2.24 eV at a charge of 0. By these runs that charge is never stable.", "H₂ is taken as no richer than at 1000 K and 1 bar, and all else is at 0 K. Steam and hydrogen's other gaseous compounds are counted only as solids at 0 K, so in a crystal that hydrogen reduces easily the true formation energy is higher. With the Fermi level less than 1.10 eV above the valence-band top, or less than 1.15 eV below the conduction-band bottom, its energy is below zero, so it would form until it had pushed the Fermi level back."]}, "run_times": {"this_property": ["Our DFT code, r²SCAN single point (20 atoms, 54 k-points): 11 s on 4 vCPUs (AMD EPYC).", "Our DFT code, HSE06 single point (20 atoms, 3×3×3 k-mesh): 18 s on 16 vCPUs (Intel Xeon).", "Our DFT code, r²SCAN single point with band energies (20 atoms, 100 k-points, bands at 4 k-points): 15 s on 4 vCPUs (Intel Xeon).", "Our DFT code, r²SCAN DFPT Γ-point phonons, permittivity and Born charges with their ground state (20 atoms, 54 k-points, further k-points of its own for the field's response): 35 s on 16 vCPUs (AMD EPYC).", "pydefect, finite-size charge corrections, 19 runs: 2 to 3 s each on 4 vCPUs, summing to 41 s.", "Its runs, timed or not, include those on the perfect crystal, and any on an element, but not those behind its hull of competing phases."]}}